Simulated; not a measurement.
{"formula": "La2Ni2Al", "space_group": "Cmmm", "property": "plasma frequency and Fermi velocity", "method": {"name": "r²SCAN", "program": "The DFT code and BoltzTraP2 26.3.1", "known_error": "In our tests on 28 metals, its plasma frequencies missed the measured ones by 13% in the median and were mostly too high, most of all in the magnets Fe and FeSn, at 1.7 and 2.6 times the measured."}, "notes": ["BoltzTraP2 interpolated the bands from 822 irreducible k-points. The sums over the Fermi surface are at 300 K, without spin–orbit coupling. The plasma frequency is Drude's, unscreened. All electrons are taken to have one mean free path λ, which isn't calculated. Correlations that make electrons heavier are left out."], "structure": {"cell": {"a": 3.972, "b": 13.972, "c": 3.925}, "sites": [["La", "4i", 0, 0.1317, 0], ["Ni", "4j", 0, 0.3056, 0.5], ["Al", "2c", 0.5, 0, 0.5]], "relaxed_in": "r²SCAN", "starting_structure": "a calculated one from the Alexandria database"}, "values": {"plasma_frequency_eV": 3.85, "rms_fermi_velocity_1e5_m_per_s": 4.49, "resistivity_times_mean_free_path_1e-16_ohm_m2": 15.6, "lowest_plasma_frequency_eV": 2.8, "highest_plasma_frequency_eV": 4.53, "resistivity_times_mean_free_path_along_best_axis_1e-16_ohm_m2": 11.8, "resistivity_times_mean_free_path_along_worst_axis_1e-16_ohm_m2": 27.6}, "ground_state": {"method": "r²SCAN", "program": "dft", "energy_above_hull_meV_per_atom": 64, "magnetic_order": "none"}, "notes_on_the_results": {"notes": ["The plasma frequency is 4.53 eV along a, 4.02 along c and 2.80 along b, with a root mean square of 3.85. On their own k-mesh, these sums have 0.61 states per eV and atom at the Fermi level.", "The resistivity times λ is 11.8 × 10⁻¹⁶ Ω m² along a, 14.2 along c and 27.6 along b, with a harmonic mean of 15.6.", "The remaining notes are on the crystal's structure and ground state.", "Another structure of this formula, one built by analogy in space group Immm, lies 40 meV per atom below the crystal."]}, "run_times": {"this_property": ["r²SCAN single point with band energies, 4 runs (5 atoms, 400 k-points): from 14 s (bands at 320 k-points) to 22 s (bands at 335 k-points) on 4 vCPUs (Intel Xeon), summing to 73 s.", "r²SCAN single point with band energies (5 atoms, 400 k-points, bands at 822 k-points): 14 s on 16 vCPUs (Intel Xeon).", "BoltzTraP2, band interpolation and Boltzmann transport, 3 runs (5 atoms, 5 bands): from 3 s (132 irreducible k-points) to 4 s (822 irreducible k-points) on 4 vCPUs (AMD EPYC), summing to 10 s.", "Together these used 9.3 vCPU-minutes."]}}